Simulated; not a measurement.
{"formula": "Ba2YTaS6", "space_group": "Fm-3m", "property": "spin–orbit splittings at the band edges", "method": {"name": "r²SCAN with spin–orbit coupling", "program": "dft", "known_error": "In our tests on 11 semiconductors with no atom heavier than tellurium, r²SCAN's split-off energies were typically 5% under the measured ones (in Carrier and Wei, arXiv:cond-mat/0403409), while its gaps are usually too narrow, and its spin splittings have had only one test against measurement (Sakano et al., arXiv:1205.3005)."}, "notes": ["The bands, and so the gap, were made self-consistent with spin–orbit coupling, with no atom moved.", "The crystal has an inversion, which with time reversal keeps every level twofold, so no band's spins are split."], "caution": "Some of these results are doubtful; see the notes after them.", "values": {"r²SCAN_gap_without_the_coupling_eV": 0.83, "r²SCAN_gap_with_the_coupling_eV": 0.75, "valence_top_at": "Γ", "conduction_bottom_at": "Γ", "valence_spin_splitting_meV": 0, "valence_spin_splitting_coefficient_α_eV_Å": 0, "conduction_split_off_energy_eV": 0.21, "conduction_spin_splitting_meV": 0, "conduction_spin_splitting_coefficient_α_eV_Å": 0}, "structure": {"cell": {"a": 10.07}, "sites": [["Ba", "8c", 0.25, 0.25, 0.25], ["Y", "4a", 0, 0, 0], ["Ta", "4b", 0.5, 0.5, 0.5], ["S", "24e", 0.2604, 0, 0]], "relaxed_in": "r²SCAN+rVV10", "starting_structure": "a calculated one from the Open Quantum Materials Database"}, "ground_state": {"method": "r²SCAN+rVV10", "program": "dft", "energy_above_hull_meV_per_atom": 76, "magnetic_order": "none"}, "notes_on_the_results": {"notes": ["Without the coupling, the valence edge at Γ is a threefold level. With it, the second pair of levels there lies under 1 meV lower than the first, and the third 46 meV lower. The closest fit to one threefold level has a split-off energy of 46 meV. That doesn't count as a value, since without the coupling another level lies 436 meV lower, and the coupling here may be strong enough to mingle the two.", "Without the coupling, the conduction edge at Γ is a threefold level. With it, the edge there is fourfold, counting spins, and a twofold level lies 213 meV higher, which is the split-off energy.", "The remaining notes are on the crystal's structure and ground state.", "At its size, the gap in r²SCAN+rVV10 is typically 20 to 40% too narrow, by our tests, and can be under half the real one."]}, "run_times": {"this_property": ["r²SCAN single point, 2 runs (10 atoms): 6 s (4×4×4 k-mesh) and 9 s (6×6×6 k-mesh) on 4 vCPUs (AMD EPYC).", "r²SCAN single point with band energies, 2 runs (10 atoms, 5×5×5 k-mesh): 9 s (bands at 2 k-points) and 10 s (bands at 32 k-points) on 4 vCPUs (AMD EPYC).", "r²SCAN+SOC single point with band energies (10 atoms, 4×4×4 k-mesh, with a search for the band edges over many further k-points): 8 s on 16 vCPUs (AMD EPYC).", "Together these used 4.4 vCPU-minutes."]}}